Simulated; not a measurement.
{"formula": "TbLuCu2O2Se2", "space_group": "P4mm", "property": "band gap", "method": {"name": "HSE06, without phonons or spin–orbit coupling", "program": "our DFT code", "known_error": "In our tests on 80 compounds of Cu or Ag, HSE06 missed the measured gap by 0.35 eV on average, and was usually too narrow."}, "notes": ["Real 4f levels can lie within the gap, and absorb light below it.", "The remaining notes are on the crystal's structure and ground state.", "Tb is calculated as trivalent, with its 4f electrons held in the core, so their moment and levels are left out. Its PAW file is pslibrary's, regenerated with an added f projector that was set by agreement with VASP."], "structure": {"cell": {"a": 3.841, "c": 8.733}, "sites": [["Tb", "1a", 0, 0, 0], ["Lu", "1b", 0.5, 0.5, 0.2545], ["Cu", "2c", 0.5, 0, 0.6282], ["O", "2c", 0.5, 0, 0.1333], ["Se", "1a", 0, 0, 0.4456], ["Se", "1b", 0.5, 0.5, 0.8128]], "relaxed_in": "r²SCAN", "starting_structure": "a calculated one from the Open Quantum Materials Database"}, "values": {"band_gap_eV": 2.28, "gap_type": "direct", "valence_top_at": "Γ", "conduction_bottom_at": "Γ", "least_direct_gap_eV": 2.28}, "ground_state": {"method": "r²SCAN", "program": "our DFT code", "energy_above_hull_meV_per_atom": 24, "band_gap_eV": 1.61, "magnetic_order_without_4f_moments": "none"}, "notes_on_the_results": {"notes": ["The remaining notes are on the crystal's structure and ground state.", "Tb's filled 4f level can really lie above the anions' bands, and narrow the gap greatly. Tb₂O₃'s measured optical gap is 3.8 eV (quoted by Gillen et al., arXiv:1208.0503), while in our test HSE06 gave 5.1 with Tb's 4f shell frozen."]}, "run_times": {"this_property": ["Our DFT code, HSE06 single point with band energies (8 atoms, 72 k-points, bands at 2 k-points): 59 s on 16 vCPUs (Intel Xeon)."]}}